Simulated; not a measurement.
{"formula": "Hf2ON2", "space_group": "P1", "property": "point defect", "of": {"defect": "Hf vacancy", "site": ["Hf", "1a", 0.3003, 0.0375, 0.7523]}, "method": {"name": "r²SCAN supercell at one k-point, searched from several starting structures in PBEsol, corrected for its size, and set against HSE06's band edges", "program": "VASP 6.6.1, with our DFT code for the band edges and the permittivity, and pydefect 0.10.1 for the correction"}, "notes": ["Charges from +2 to −4 were calculated, in a supercell of 80 atoms whose images lie 10.0 Å apart. There, at one mean-value k-point, away from Γ, VASP relaxed 57 defect structures with PBEsol, and then, with r²SCAN, the best at each charge that the defect held. A relaxation stops, often at its first step in the second functional, once it is predicted to gain under 4 meV more in the first or 8 meV in the second, and that gain is counted. One that runs out of steps may have up to 50 meV left. The size correction (after Kumagai and Oba) uses a static permittivity of 24 to 26 by axis. Of three sites it is on the one that is lowest at a charge of −4, by 0.56 and 1.35 eV in PBEsol. Its other charges were started only there, and on another site its levels may differ. Of the 16 sites that Hf has, only three were calculated.", "At a charge of −2 or above, the vacancy's holes can bond the anions around it in many ways. So further starting structures brought those anions together, or moved one towards the empty site. The most promising new structures, if any, were also relaxed in r²SCAN, and count where it finds them clearly lower. A still lower one isn't ruled out.", "The remaining notes are on the crystal's structure and ground state.", "The gap in r²SCAN is typically 20 to 30% too narrow, by our tests."], "caution": "Some of these results are doubtful; see the notes after them.", "structure": {"cell": {"a": 8.684, "b": 8.703, "c": 8.708, "alpha": 109.33, "beta": 109.51, "gamma": 109.39}, "sites": [["Hf", "1a", 0, 0, 0], ["Hf", "1a", 0.0101, 0.5, 0.5016], ["Hf", "1a", 0.036, 0.2511, 0.7815], ["Hf", "1a", 0.2265, 0.4716, 0.2614], ["Hf", "1a", 0.2621, 0.2144, 0.4668], ["Hf", "1a", 0.2725, 0.7152, 0.9689], ["Hf", "1a", 0.3003, 0.0375, 0.7523], ["Hf", "1a", 0.4831, 0.7432, 0.7117], ["Hf", "1a", 0.5101, 0.001, 0.4894], ["Hf", "1a", 0.5303, 0.5073, 0.0077], ["Hf", "1a", 0.5488, 0.2533, 0.2856], ["Hf", "1a", 0.7275, 0.9585, 0.2493], ["Hf", "1a", 0.7551, 0.7825, 0.5299], ["Hf", "1a", 0.7696, 0.2968, 0.0369], ["Hf", "1a", 0.7929, 0.5306, 0.7409], ["Hf", "1a", 0.9803, 0.7546, 0.2206], ["O", "1a", 0.0552, 0.9895, 0.766], ["O", "1a", 0.0639, 0.7807, 0.0134], ["O", "1a", 0.2375, 0.7772, 0.7392], ["O", "1a", 0.2675, 0.2704, 0.7287], ["O", "1a", 0.2849, 0.238, 0.2262], ["O", "1a", 0.2885, 0.5127, 0.0482], ["O", "1a", 0.5558, 0.0291, 0.7769], ["O", "1a", 0.7884, 0.2304, 0.2672], ["N", "1a", 0.0089, 0.4627, 0.7349], ["N", "1a", 0.024, 0.5448, 0.2754], ["N", "1a", 0.2409, 0.9575, 0.475], ["N", "1a", 0.2532, 0.4657, 0.5156], ["N", "1a", 0.4645, 0.9669, 0.2257], ["N", "1a", 0.4765, 0.727, 0.45], ["N", "1a", 0.5003, 0.2602, 0.0321], ["N", "1a", 0.5177, 0.7343, 0.9622], ["N", "1a", 0.5436, 0.2743, 0.5446], ["N", "1a", 0.7433, 0.4907, 0.9544], ["N", "1a", 0.7447, 0.7663, 0.7746], ["N", "1a", 0.7518, 0.7271, 0.2706], ["N", "1a", 0.7752, 0.5336, 0.4843], ["N", "1a", 0.7886, 0.047, 0.5361], ["N", "1a", 0.9653, 0.2254, 0.984], ["N", "1a", 0.9786, 0.0157, 0.2351]], "relaxed_in": "r²SCAN", "starting_structure": "a calculated one from the Materials Project"}, "values": {"host_band_gap_eV": 3.16, "stable_charges": [2, -4], "further_charges_may_be_stable": true, "transition_levels": [{"charges": "+2/-4", "above_valence_band_eV": 1.32, "below_conduction_band_eV": 1.84}], "formation_energy_with_fermi_level_at_valence_band_top_eV": {"+2": 4.47, "+1": 5.88, "0": 7.99, "-2": 10.36, "-4": 12.38}, "formation_energy_with_fermi_level_in_mid_gap_eV": 6.06, "growth_for_these_energies": {"favours_the_defect": "most", "chemical_potentials_from_elements_at_0_K_eV": {"Hf": -3.0}, "in_equilibrium_with": ["N₂ gas at 1000 K and 1 bar", "solid Hf₃N₄ from the Materials Project"]}, "opposite_growth": {"chemical_potentials_from_elements_at_0_K_eV": {"Hf": -2.37}, "in_equilibrium_with": ["solid Hf₃N₄ from the Materials Project", "solid Hf₇N₈ from OQMD"], "adds_to_formation_energy_eV": 0.62}, "capture_of_a_carrier": {"charge_before": 2, "captures": "electron", "zero_phonon_line_eV": 1.75, "relaxation_energy_eV": 0.99, "mean_phonon_energy_meV": 78, "huang_rhys_factor": 12.6, "classical_barrier_to_nonradiative_capture_eV": 0.14, "emission_peak_if_radiative_eV": 0.76, "emission_width_at_300_K_eV": 0.69}}, "ground_state": {"method": "r²SCAN", "program": "our DFT code", "energy_above_hull_meV_per_atom": 6, "magnetic_order": "none"}, "notes_on_the_results": {"notes": ["Aligned by the mean electrostatic potential, HSE06's valence-band top lies 0.46 eV below r²SCAN's, and its conduction-band bottom 0.25 eV above r²SCAN's, whose gap is 2.45 eV with the supercell's settings. These values leave out spin–orbit coupling, which hardly changes the ground state's gap. Unless it is said below, a deep level stays put while those edges move, so its depth changes by that edge's shift.", "The level (+2/−4) is where those two charges cross, but the charge −1 may be stable between them, since its hole might trap itself in so polar a crystal, and no distortion that would trap it was calculated. The charge of +2 may not be stable at all, since the state at a charge of −1 may lie lower.", "At a charge of −4, its 4 nearest O (at first 2.08 to 2.20 Å away) move about 0.2 Å outwards, and its 2 nearest N (at first 2.10 to 2.13 Å away) move about 0.25 Å outwards. At a charge of +2, one N atom nearby moves 3.7 Å, into the empty site, and then has 1 N at 1.13 Å.", "At a charge of −2 it or the atoms near it can rearrange, but the best such structure that was found misses being stable by 0.61 eV where it comes nearest: one N atom nearby moves 1.6 Å away from the site, and then has 1 N at 1.53 Å.", "These energies put the crystal 3 meV per atom above its competing phases of other formulas, which is within the functional's error, so it is taken as level with them, which narrows the chemical potentials' range or fixes them.", "At a charge of +2 the defect can capture an electron from the conduction-band bottom, which frees 1.75 eV. The atoms then move, by 2.6 amu^½ Å in mass-weighted distance, and give 0.99 eV to phonons, so the emission peaks at 0.76 eV. Of that relaxation, 0.19 eV is the correction for the cell's size, mostly for the ions' polarisation beyond it. The motion and its forces are only those within the cell. By the forces that set off that motion, the phonons' mean energy is 78 meV, and so the Huang–Rhys factor is 13. That makes the band 0.66 eV wide at half its height in the cold, and 0.69 eV at 300 K. The two states' parabolas cross 0.14 eV up, which is the classical barrier to capture without light. Any error in HSE06's gap passes into these energies. This capture is at the level (+2/+1), 1.41 eV above the valence-band top and 1.75 eV below the conduction-band bottom. That isn't among the levels above, since the state at a charge of +1 misses being stable by 0.09 eV where it comes nearest. In that state, with one unpaired electron and 69% of the atoms' spin on two N, one N atom nearby moves 3.7 Å, into the empty site, and then has 1 N at 1.18 Å. Stiff modes rule the phonons' mean energy, so the Huang–Rhys factor is a lower bound. In our tests in GaN, this method's emission peaks were 0.15 to 0.9 eV too low.", "These further numbers aren't settled. A state at a charge of −1 isn't counted, since this method can't put a further, loosely held hole on the same footing as the trapped first one. If it is counted, then by r²SCAN's own states, at +2, +1, 0, −1, −2 and −4, without the trapped one, the metastable (−1/−2) lies 1.29 eV above the valence-band top, and (+2/−4) lies 1.32 eV above the valence-band top.", "With the Fermi level at the valence-band top, the formation energy is 11.61 eV at a charge of −3. By these runs that charge is never stable.", "N₂ and O₂ are taken as no richer than at 1000 K and 1 bar, and all else is at 0 K. With the Fermi level less than 0.06 eV below the conduction-band bottom its energy is below zero, so it would form until it had pushed the Fermi level back.", "The size correction reaches 1.8 eV, so the energy at a charge of −4 is less sure. Only the nearest neighbours are listed, so longer bonds may be left out. HSE06 often makes so wide a gap too narrow, by a few tenths of an eV or, in the widest, by over 2 eV, so levels may lie further from one edge or both than is given, and one just inside the true gap may be missed. The edges' error also passes into the formation energies of charged states, and of those with a shallow or localised carrier.", "The remaining notes are on the crystal's structure and ground state.", "The crystal lies 6 meV per atom above another structure of this formula, one from the Materials Project in space group P1 too but with its atoms arranged differently."], "on_the_method": {"known_error": "This sort of defect wasn't checked systematically, but donors' levels deeper than 0.1 eV were 0.4 eV from measured ones on average, and anion vacancies' 0.6 eV; formation energies were 0.5 eV off for Schottky and Frenkel pairs, nearly all in halides, and a like calculation of neutral oxygen vacancies was 0.8 eV off."}}, "run_times": {"this_property": ["Our DFT code, r²SCAN single point (40 atoms, 3×3×3 k-mesh): 17 s on 16 vCPUs (AMD EPYC).", "Our DFT code, HSE06 single point with band energies (40 atoms, 3×3×3 k-mesh, bands at 3 k-points): 11 min on 32 vCPUs (Intel Xeon).", "Our DFT code, r²SCAN single point with band energies (40 atoms, 48 k-points, bands at 4 k-points): 1.7 min on 16 vCPUs (Intel Xeon).", "Our DFT code, r²SCAN DFPT Γ-point phonons, permittivity and Born charges with their ground state (40 atoms, 3×3×3 k-mesh, further k-points of its own for the field's response): 9.5 min on 16 vCPUs (AMD EPYC).", "pydefect, finite-size charge corrections, 60 runs: 2 to 5 s each on 4 vCPUs, summing to 2.4 min.", "Its runs, timed or not, include those on the perfect crystal, and any on an element, but not those behind its hull of competing phases."]}}